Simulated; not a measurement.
{"formula": "Cu3SbS3", "space_group": "P2_12_12_1", "property": "Raman spectrum", "method": {"name": "harmonic modes at Γ, from force constants, Born charges and Raman tensors by perturbation theory in r²SCAN, with Placzek's formula for a powder's areas at 532 nm and 300 K, off resonance", "program": "The DFT code, with our own scripts for the modes, their symmetries and their areas", "known_error": "In our tests on 40 insulators, half of 110 measured Raman lines were met within 1.4%, and nine in ten within 7%; the line of largest area was the one that is measured strongest in 8 of 10 crystals (whose spectra we took from memory), and no efficiency was set against a measured one."}, "notes": ["Strongest means of largest area. Widths aren't calculated, and a narrow line may stand taller.", "Only a few kinds of bond are examined in naming a mode's motion, so it may also stretch others.", "Polar modes are given at their transverse frequencies, with only the Raman area that is scattered within about 15 cm⁻¹ of those. Their longitudinal and oblique waves scatter at other frequencies, and are left out of the lines, the total and the shares.", "Copper's filled 3d levels lie too high in r²SCAN, which often makes the gap far too narrow, so the electrons' response may be several times too large.", "Stability away from Γ wasn't calculated.", "The values leave out spin–orbit coupling.", "The remaining notes are on the crystal's structure and ground state.", "r²SCAN puts Cu's and Ag's filled d levels too high, so such a compound's gap is typically 0.6 to 1.1 eV too narrow, and can close."], "caution": "Some of these results are doubtful; see the notes after them.", "values": {"lines_allowed_by_symmetry": 81, "strongest_line_cm-1": 325, "strongest_line_percent_of_area": 41, "strongest_line_efficiency_1e-9_per_cm_per_sr": 11000, "total_efficiency_1e-9_per_cm_per_sr": 28000, "lines": [{"frequency_cm-1": 36, "symmetry": "A", "area_percent_of_strongest": null, "kinetic_energy_and_motion": "Cu 47%, Sb 36%, S 17%"}, {"frequency_cm-1": 42, "symmetry": "B1", "area_percent_of_strongest": null, "kinetic_energy_and_motion": "Cu 72%, S 20%"}, {"frequency_cm-1": 47, "symmetry": "B2", "area_percent_of_strongest": null, "kinetic_energy_and_motion": "Cu 67%, S 19%"}, {"frequency_cm-1": 50, "symmetry": "B3", "area_percent_of_strongest": "<1", "kinetic_energy_and_motion": "Cu 89%"}, {"frequency_cm-1": 52, "symmetry": "A", "area_percent_of_strongest": 9, "kinetic_energy_and_motion": "Cu 76%"}, {"frequency_cm-1": 58, "symmetry": "B1", "area_percent_of_strongest": 3, "kinetic_energy_and_motion": "Cu 65%, Sb 20%"}, {"frequency_cm-1": 58, "symmetry": "B3", "area_percent_of_strongest": "<1", "kinetic_energy_and_motion": "Cu 73%"}, {"frequency_cm-1": 60, "symmetry": "A", "area_percent_of_strongest": 4, "kinetic_energy_and_motion": "Cu 66%, Sb 20%"}, {"frequency_cm-1": 61, "symmetry": "A", "area_percent_of_strongest": "<1", "kinetic_energy_and_motion": "Cu 71%, Sb 19%"}, {"frequency_cm-1": 61, "symmetry": "B2", "area_percent_of_strongest": "<1", "kinetic_energy_and_motion": "Cu 72%"}, {"frequency_cm-1": 63, "symmetry": "B2", "area_percent_of_strongest": 3, "kinetic_energy_and_motion": "Cu 50%, Sb 38%"}, {"frequency_cm-1": 63, "symmetry": "B3", "area_percent_of_strongest": 2, "kinetic_energy_and_motion": "Cu 83%"}, {"frequency_cm-1": 65, "symmetry": "A", "area_percent_of_strongest": 13, "kinetic_energy_and_motion": "Cu 54%, Sb 26%, S 20%"}, {"frequency_cm-1": 66, "symmetry": "B1", "area_percent_of_strongest": "<1", "kinetic_energy_and_motion": "Sb 50%, Cu 33%, S 17%"}, {"frequency_cm-1": 70, "symmetry": "B2", "area_percent_of_strongest": "<1", "kinetic_energy_and_motion": "Sb 48%, Cu 38%"}, {"frequency_cm-1": 71, "symmetry": "B3", "area_percent_of_strongest": "<1", "kinetic_energy_and_motion": "Cu 52%, Sb 32%, S 16%"}, {"frequency_cm-1": 72, "symmetry": "A", "area_percent_of_strongest": 11, "kinetic_energy_and_motion": "Cu 66%, S 17%, Sb 16%"}, {"frequency_cm-1": 74, "symmetry": "B1", "area_percent_of_strongest": "<1", "kinetic_energy_and_motion": "Cu 72%, Sb 18%"}, {"frequency_cm-1": 75, "symmetry": "A", "area_percent_of_strongest": 8, "kinetic_energy_and_motion": "Sb 47%, Cu 35%, S 17%"}, {"frequency_cm-1": 77, "symmetry": "B3", "area_percent_of_strongest": "<1", "kinetic_energy_and_motion": "Sb 46%, Cu 40%"}, {"frequency_cm-1": 78, "symmetry": "B2", "area_percent_of_strongest": "<1", "kinetic_energy_and_motion": "Cu 69%, Sb 20%"}, {"frequency_cm-1": 82, "symmetry": "B1", "area_percent_of_strongest": "<1", "kinetic_energy_and_motion": "Cu 62%, Sb 23%"}, {"frequency_cm-1": 82, "symmetry": "B3", "area_percent_of_strongest": "<1", "kinetic_energy_and_motion": "Cu 49%, Sb 35%, S 16%"}, {"frequency_cm-1": 83, "symmetry": "A", "area_percent_of_strongest": 1, "kinetic_energy_and_motion": "Cu 61%, Sb 28%"}, {"frequency_cm-1": 85, "symmetry": "B3", "area_percent_of_strongest": "<1", "kinetic_energy_and_motion": "Cu 56%, S 27%, Sb 18%"}, {"frequency_cm-1": 89, "symmetry": "B1", "area_percent_of_strongest": "<1", "kinetic_energy_and_motion": "Cu 75%"}, {"frequency_cm-1": 89, "symmetry": "B2", "area_percent_of_strongest": "<1", "kinetic_energy_and_motion": "Sb 50%, Cu 41%"}, {"frequency_cm-1": 97, "symmetry": "B3", "area_percent_of_strongest": "<1", "kinetic_energy_and_motion": "Cu 57%, S 21%, Sb 21%"}, {"frequency_cm-1": 98, "symmetry": "A", "area_percent_of_strongest": 5, "kinetic_energy_and_motion": "Cu 76%"}, {"frequency_cm-1": 99, "symmetry": "B1", "area_percent_of_strongest": 2, "kinetic_energy_and_motion": "Cu 58%, Sb 31%"}, {"frequency_cm-1": 99, "symmetry": "B2", "area_percent_of_strongest": "<1", "kinetic_energy_and_motion": "Cu 81%"}, {"frequency_cm-1": 107, "symmetry": "B3", "area_percent_of_strongest": "<1", "kinetic_energy_and_motion": "Cu 93%"}, {"frequency_cm-1": 109, "symmetry": "B2", "area_percent_of_strongest": 1, "kinetic_energy_and_motion": "Cu 78%"}, {"frequency_cm-1": 112, "symmetry": "A", "area_percent_of_strongest": 3, "kinetic_energy_and_motion": "Cu 87%"}, {"frequency_cm-1": 115, "symmetry": "B1", "area_percent_of_strongest": "<1", "kinetic_energy_and_motion": "Cu 72%, Sb 17%"}, {"frequency_cm-1": 125, "symmetry": "B1", "area_percent_of_strongest": "<1", "kinetic_energy_and_motion": "Cu 70%, Sb 18%"}, {"frequency_cm-1": 129, "symmetry": "B2", "area_percent_of_strongest": "<1", "kinetic_energy_and_motion": "Cu 87%"}, {"frequency_cm-1": 136, "symmetry": "B3", "area_percent_of_strongest": "<1", "kinetic_energy_and_motion": "Cu 56%, Sb 28%, S 16%"}, {"frequency_cm-1": 138, "symmetry": "A", "area_percent_of_strongest": 9, "kinetic_energy_and_motion": "Cu 52%, Sb 26%, S 22%"}, {"frequency_cm-1": 141, "symmetry": "B1", "area_percent_of_strongest": "<1", "kinetic_energy_and_motion": "Cu 76%, Sb 17%"}, {"frequency_cm-1": 146, "symmetry": "B2", "area_percent_of_strongest": "<1", "kinetic_energy_and_motion": "Cu 81%"}, {"frequency_cm-1": 152, "symmetry": "B2", "area_percent_of_strongest": "<1", "kinetic_energy_and_motion": "Cu 78%, Sb 16%"}, {"frequency_cm-1": 152, "symmetry": "A", "area_percent_of_strongest": 1, "kinetic_energy_and_motion": "Cu 81%"}, {"frequency_cm-1": 157, "symmetry": "B1", "area_percent_of_strongest": "<1", "kinetic_energy_and_motion": "Cu 82%"}, {"frequency_cm-1": 162, "symmetry": "B3", "area_percent_of_strongest": "<1", "kinetic_energy_and_motion": "Cu 80%"}, {"frequency_cm-1": 232, "symmetry": "B3", "area_percent_of_strongest": "<1", "kinetic_energy_and_motion": "S 71%, Cu 27%; stretches Cu–S"}, {"frequency_cm-1": 236, "symmetry": "B2", "area_percent_of_strongest": "<1", "kinetic_energy_and_motion": "S 80%, Cu 20%; stretches Cu–S"}, {"frequency_cm-1": 237, "symmetry": "B1", "area_percent_of_strongest": "<1", "kinetic_energy_and_motion": "S 79%, Cu 19%; stretches Cu–S"}, {"frequency_cm-1": 239, "symmetry": "A", "area_percent_of_strongest": 2, "kinetic_energy_and_motion": "S 70%, Cu 30%; stretches Cu–S"}, {"frequency_cm-1": 246, "symmetry": "B1", "area_percent_of_strongest": "<1", "kinetic_energy_and_motion": "S 67%, Cu 31%; stretches Cu–S"}, {"frequency_cm-1": 249, "symmetry": "B2", "area_percent_of_strongest": "<1", "kinetic_energy_and_motion": "S 76%, Cu 22%; stretches Cu–S"}, {"frequency_cm-1": 250, "symmetry": "A", "area_percent_of_strongest": 6, "kinetic_energy_and_motion": "S 68%, Cu 21%; stretches Cu–S"}, {"frequency_cm-1": 252, "symmetry": "B2", "area_percent_of_strongest": "<1", "kinetic_energy_and_motion": "S 73%, Cu 24%; stretches Cu–S"}, {"frequency_cm-1": 254, "symmetry": "B3", "area_percent_of_strongest": 1, "kinetic_energy_and_motion": "S 72%, Cu 23%; stretches Cu–S"}, {"frequency_cm-1": 261, "symmetry": "B1", "area_percent_of_strongest": 2, "kinetic_energy_and_motion": "S 78%, Cu 19%; stretches Cu–S"}, {"frequency_cm-1": 262, "symmetry": "A", "area_percent_of_strongest": 7, "kinetic_energy_and_motion": "S 83%, Cu 15%; stretches Cu–S"}, {"frequency_cm-1": 266, "symmetry": "B3", "area_percent_of_strongest": "<1", "kinetic_energy_and_motion": "S 84%; stretches Cu–S"}, {"frequency_cm-1": 267, "symmetry": "A", "area_percent_of_strongest": 6, "kinetic_energy_and_motion": "S 82%; stretches Cu–S"}, {"frequency_cm-1": 273, "symmetry": "B3", "area_percent_of_strongest": "<1", "kinetic_energy_and_motion": "S 79%, Cu 17%; stretches Cu–S"}, {"frequency_cm-1": 276, "symmetry": "B1", "area_percent_of_strongest": "<1", "kinetic_energy_and_motion": "S 80%"}, {"frequency_cm-1": 283, "symmetry": "B3", "area_percent_of_strongest": 2, "kinetic_energy_and_motion": "S 81%; stretches Cu–S"}, {"frequency_cm-1": 287, "symmetry": "A", "area_percent_of_strongest": 4, "kinetic_energy_and_motion": "S 83%; stretches Cu–S"}, {"frequency_cm-1": 291, "symmetry": "B2", "area_percent_of_strongest": "<1", "kinetic_energy_and_motion": "S 87%; stretches Cu–S"}, {"frequency_cm-1": 292, "symmetry": "B1", "area_percent_of_strongest": 2, "kinetic_energy_and_motion": "S 81%; stretches Cu–S"}, {"frequency_cm-1": 297, "symmetry": "A", "area_percent_of_strongest": 4, "kinetic_energy_and_motion": "S 84%; stretches Cu–S"}, {"frequency_cm-1": 300, "symmetry": "A", "area_percent_of_strongest": 4, "kinetic_energy_and_motion": "S 84%; stretches Cu–S"}, {"frequency_cm-1": 301, "symmetry": "B2", "area_percent_of_strongest": 1, "kinetic_energy_and_motion": "S 85%; stretches Cu–S"}, {"frequency_cm-1": 305, "symmetry": "B3", "area_percent_of_strongest": 1, "kinetic_energy_and_motion": "S 83%; stretches Cu–S"}, {"frequency_cm-1": 309, "symmetry": "B1", "area_percent_of_strongest": "<1", "kinetic_energy_and_motion": "S 92%; stretches Cu–S"}, {"frequency_cm-1": 310, "symmetry": "B3", "area_percent_of_strongest": 2, "kinetic_energy_and_motion": "S 85%"}, {"frequency_cm-1": 311, "symmetry": "B2", "area_percent_of_strongest": 3, "kinetic_energy_and_motion": "S 82%; stretches Cu–S"}, {"frequency_cm-1": 314, "symmetry": "B2", "area_percent_of_strongest": 3, "kinetic_energy_and_motion": "S 90%; stretches Cu–S"}, {"frequency_cm-1": 318, "symmetry": "B1", "area_percent_of_strongest": "<1", "kinetic_energy_and_motion": "S 90%; stretches Cu–S"}, {"frequency_cm-1": 322, "symmetry": "B3", "area_percent_of_strongest": "<1", "kinetic_energy_and_motion": "S 84%"}, {"frequency_cm-1": 325, "symmetry": "A", "area_percent_of_strongest": 100, "kinetic_energy_and_motion": "S 89%"}, {"frequency_cm-1": 335, "symmetry": "B2", "area_percent_of_strongest": "<1", "kinetic_energy_and_motion": "S 90%; stretches Cu–S"}, {"frequency_cm-1": 340, "symmetry": "B3", "area_percent_of_strongest": 2, "kinetic_energy_and_motion": "S 86%; stretches Cu–S"}, {"frequency_cm-1": 340, "symmetry": "A", "area_percent_of_strongest": 4, "kinetic_energy_and_motion": "S 84%; stretches Cu–S"}, {"frequency_cm-1": 341, "symmetry": "B1", "area_percent_of_strongest": "<1", "kinetic_energy_and_motion": "S 86%; stretches Cu–S"}, {"frequency_cm-1": 343, "symmetry": "B2", "area_percent_of_strongest": 5, "kinetic_energy_and_motion": "S 86%; stretches Cu–S"}, {"frequency_cm-1": 347, "symmetry": "B1", "area_percent_of_strongest": "<1", "kinetic_energy_and_motion": "S 89%"}], "optical_modes_by_where_symmetry_allows_them": {"Raman": "21A", "Raman and infrared": "20B1 + 20B2 + 20B3"}, "mean_electronic_permittivity": 9.29}, "structure": {"cell": {"a": 6.503, "b": 8.031, "c": 10.268}, "sites": [["Cu", "4a", 0.0141, 0.0757, 0.0368], ["Cu", "4a", 0.0578, 0.6692, 0.0935], ["Cu", "4a", 0.1315, 0.8685, 0.4141], ["Sb", "4a", 0.1142, 0.7267, 0.7636], ["S", "4a", 0.1, 0.3164, 0.9263], ["S", "4a", 0.0988, 0.3379, 0.5553], ["S", "4a", 0.123, 0.0498, 0.2472]], "relaxed_in": "r²SCAN", "starting_structure": "a calculated one from the Materials Project"}, "ground_state": {"method": "r²SCAN", "program": "dft", "energy_above_hull_meV_per_atom": 39, "magnetic_order": "none"}, "notes_on_the_results": {"notes": ["Its lines under 50 cm⁻¹ aren't counted among the strongest, in the shares or in the efficiencies. They lie close to the laser's own line, and their areas go nearly as the inverse square of an unsure frequency. As calculated, and in percent of the strongest line above 50 cm⁻¹, those areas are 5 at 36, under 1 at 42 and under 1 at 47 cm⁻¹.", "In the vibration at 325 cm⁻¹, with the largest move of an atom taken as 0.1 Å, the first-order changes of length include −0.03 to +0.06 Å for Cu–S (2.23 to 2.31 Å long, and changing most at 2.25) and −0.11 to −0.07 Å for Sb–S (2.48 to 2.50 Å long).", "For the three strongest lines above 50 cm⁻¹, the sites with at least 15% of the kinetic energy are: S2 (37%), S3 (37%) and S1 (15%) in the A line at 325 cm⁻¹; Cu2 (33%) and Sb (26%) in the A line at 65 cm⁻¹; Cu1 (29%), Cu2 (23%) and Sb (16%) in the A line at 72 cm⁻¹. An element's sites are numbered in the structure's order.", "With a least direct gap of only 1.41 eV in r²SCAN, the Raman strengths are rough, and in our test a gap of 1.2 eV gave ZnO the wrong strongest line. They grow fast as a gap narrows, so any error in the gap shows in them, and a laser of 2.33 eV that is near the real gap, or above it, gives other strengths, by resonance."]}, "run_times": {"this_property": ["r²SCAN DFPT Γ-point phonons, permittivity and Born charges with their ground state (28 atoms, 54 k-points, further k-points of its own for the field's response): 14 s on one H100 GPU.", "r²SCAN DFPT Raman tensors and χ⁽²⁾ with their ground state (28 atoms, 36 k-points, 120-point k-mesh for the density and further k-points of its own for the field's response): 20 min on 16 vCPUs (Intel Xeon).", "Together these used 5.2 vCPU-hours and 14 s of an H100."]}}